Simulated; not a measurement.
{"material": "amorphous Hf₀.₉Ti₀.₁O₂ on monolayer MoS₂", "family": "amorphous insulators on monolayer channels", "design": {"channel": "MoS2", "host": "Hf", "guest": "Ti", "share": 0.1, "nitrogen": 0}, "what": "one periodic stack of amorphous Hf₀.₉Ti₀.₁O₂ and monolayer MoS₂, with two interfaces", "formula": "Hf33Mo12Ti4H8O78S24", "method": "A stack is periodic, with one perfect trigonal prismatic sheet of 12 formula units between the two faces of a film of the insulator. The film was melted and quenched alone by the learned potential PET-MAD, with every mass set to 25 u, and four hydrogens on each face, which extra anions balance (two H₂O in an oxide). Restraints kept it within 21 Å, the anions apart, and each hydrogen on an anion near its face. That potential, with D3's dispersion, laid the sheet on the film and set the stack's height. Then r²SCAN+rVV10 relaxed its atoms for up to about eight steps at Γ, and r²SCAN at one other k-point lined up the sheet and the film's middle by the potentials at their atoms. The insulator's edges are medians over 6 cells of the glass alone, which PET-MAD quenched and r²SCAN relaxed. They are from PBE0 with 1/ε∞ of exact exchange, in one snapshot of PET-MAD's zero-point and 300 K vibrations. The sheet is cut from the 2H crystal, as r²SCAN+rVV10 relaxes that. Its edges are the free sheet's in HSE06, each moved as spin–orbit coupling moves r²SCAN's. The code is our DFT code, but for the crystal, the spin–orbit shifts and the glass's ε∞, which are VASP's.", "check_against_measurements": {"summary": "This method failed its check, against 20 barriers for holes by photoemission on MoS₂ and WS₂ of one or more layers. A change of insulator was 1.31 eV off (root mean square), where 0.5 was allowed and predicting no change gives 1.28. The values were 1.0 eV off, and the worst, one each of TiO₂ and ZnO, 2.5 eV. Three changes of channel on silica were 0.95 eV off, against 0.57. Six conduction edges by internal photoemission were from 0.4 eV too low to 1.4 eV too high. These figures are from before hydrogen was tethered to the anions in the melt. The channel's gap, which the barrier for electrons subtracts, is unchecked, as are the density, the permittivity and the bonds.", "properties": {}}, "caveats": ["The barriers rest on the dipoles of the film's faces, which the potential and the assumed amount of hydrogen set, and the standard errors leave that out. The potential feels no long-range field, and nothing keeps a film unpolarised. So a stack's barriers are for the film's middle, between faces whose own can differ by 2 eV. An insulator that is grown on a sheet may meet it quite differently, and its screening of the sheet's gap isn't included.", "A stack has a gap if r²SCAN gives it over 0.3 eV at its one k-point. The others are averaged in, and the mean is unsound if they are the majority.", "By our own rule, a cell is partly crystallised if its cations' strongest Bragg peak is over half a perfect crystal's. Glassy ones have 0.15 to 0.4 of it, and some lie between.", "The hybrid's gaps of these glasses can miss those of real films by about 2 eV either way. Silica's is 9.9 eV against a measured 8.9 (Afanas'ev and Stesmans, 2000).", "The quick quench leaves defects in some films, such as molecules of water, or silicon with under four anions."], "against_photoemission": "This very pair wasn't compared. In the check's HfO₂ on multilayer MoS₂, the barrier for holes is 0.19 eV above the median of 2 series of measurements (whose values span 0.2 eV). This design may miss by another amount.", "this_stack": {"electron_barrier_ev": 1.807, "hole_barrier_ev": 1.928, "r2scan_gap_at_one_k_point_ev": 2.105}, "mean_of_all_stacks": {"electron_barrier_ev": 1.972, "hole_barrier_ev": 1.765, "percent_with_a_gap": 100.0}, "partly_crystallised": false, "strongest_bragg_peak_of_the_cations": 0.294, "closest_pair_across_without_hydrogen": {"atoms": "S–O", "angstrom": 2.85}, "hydrogens_on_no_anion": 0, "oxygens_with_two_or_more_hydrogens": 0, "quench_ps": 13.8, "structure_from_learned_potential": {"lattice_angstrom": [[11.0, 0.0, 0.0], [-5.5, 9.526, 0.0], [0.0, 0.0, 23.258]], "sites_fractional": [["Mo", 0.1623, 0.6307, 0.071], ["S", 0.8296, 0.2969, 0.0045], ["S", 0.8302, 0.2981, 0.1384], ["Mo", 0.3284, 0.9629, 0.0709], ["S", 0.9957, 0.6301, 0.004], ["S", 0.996, 0.6317, 0.1379], ["Mo", 0.162, 0.1294, 0.0697], ["S", 0.8285, 0.7967, 0.0042], ["S", 0.8295, 0.7973, 0.1373], ["Mo", 0.3287, 0.4628, 0.0711], ["S", 0.9952, 0.1319, 0.0038], ["S", 0.997, 0.1312, 0.1374], ["Mo", 0.4962, 0.7978, 0.071], ["S", 0.1621, 0.4641, 0.0043], ["S", 0.1629, 0.4642, 0.138], ["Mo", 0.4949, 0.2957, 0.0708], ["S", 0.1627, 0.9625, 0.0033], ["S", 0.1619, 0.964, 0.1372], ["Mo", 0.6624, 0.6297, 0.0707], ["S", 0.3301, 0.2976, 0.0037], ["S", 0.327, 0.294, 0.1366], ["Mo", 0.8296, 0.9645, 0.0709], ["S", 0.4957, 0.6301, 0.0048], ["S", 0.4966, 0.6309, 0.1368], ["Mo", 0.6632, 0.131, 0.0717], ["S", 0.3294, 0.797, 0.0043], ["S", 0.3292, 0.7976, 0.1378], ["Mo", 0.8297, 0.4636, 0.0711], ["S", 0.4961, 0.1293, 0.0044], ["S", 0.4944, 0.1298, 0.138], ["Mo", 0.9963, 0.797, 0.0705], ["S", 0.6627, 0.4624, 0.0041], ["S", 0.6613, 0.4634, 0.1377], ["Mo", 0.996, 0.2977, 0.0712], ["S", 0.6632, 0.9653, 0.0045], ["S", 0.6632, 0.964, 0.1382], ["O", 0.7881, 0.0339, 0.7474], ["Hf", 0.55, 0.6468, 0.6285], ["Hf", 0.6017, 0.0026, 0.5565], ["O", 0.5319, 0.94, 0.4799], ["Ti", 0.4973, 0.6268, 0.4945], ["Hf", 0.507, 0.6366, 0.8423], ["O", 0.635, 0.5305, 0.6671], ["Hf", 0.6661, 0.4275, 0.8516], ["O", 0.7853, 0.0251, 0.5784], ["O", 0.9876, 0.85, 0.5651], ["Hf", 0.7049, 0.3395, 0.3444], ["O", 0.9832, 0.541, 0.4607], ["O", 0.9545, 0.8619, 0.772], ["O", 0.0996, 0.2355, 0.588], ["O", 0.2131, 0.6489, 0.2774], ["Hf", 0.3895, 0.6982, 0.3399], ["O", 0.0114, 0.8292, 0.4609], ["Hf", 0.5923, 0.8606, 0.7276], ["O", 0.8227, 0.5184, 0.5535], ["Hf", 0.0563, 0.1997, 0.3944], ["Hf", 0.4001, 0.0624, 0.6491], ["O", 0.6884, 0.7686, 0.7895], ["Hf", 0.1498, 0.019, 0.5132], ["Hf", 0.443, 0.2598, 0.4496], ["O", 0.4697, 0.7351, 0.2595], ["Hf", 0.7933, 0.3678, 0.4772], ["O", 0.0832, 0.6743, 0.6007], ["O", 0.7134, 0.4597, 0.4228], ["O", 0.8987, 0.2628, 0.6722], ["O", 0.2963, 0.1378, 0.299], ["Hf", 0.3351, 0.3361, 0.3125], ["O", 0.5896, 0.3019, 0.5143], ["O", 0.0317, 0.0067, 0.3695], ["O", 0.4316, 0.7326, 0.7782], ["O", 0.7811, 0.3064, 0.7798], ["O", 0.0708, 0.3277, 0.46], ["O", 0.5972, 0.1723, 0.6086], ["O", 0.0188, 0.0552, 0.6755], ["Hf", 0.3175, 0.1106, 0.8337], ["O", 0.3053, 0.2311, 0.5182], ["Hf", 0.0937, 0.7776, 0.7616], ["O", 0.1921, 0.1618, 0.8788], ["O", 0.7011, 0.7853, 0.6803], ["O", 0.1692, 0.5382, 0.649], ["O", 0.3877, 0.6498, 0.4431], ["Hf", 0.9508, 0.4555, 0.8165], ["O", 0.2242, 0.9081, 0.8207], ["O", 0.5513, 0.0081, 0.6999], ["O", 0.5308, 0.5118, 0.5643], ["O", 0.6567, 0.2038, 0.2822], ["O", 0.3787, 0.481, 0.7759], ["O", 0.0621, 0.378, 0.8487], ["O", 0.5058, 0.2347, 0.8626], ["Hf", 0.2786, 0.5665, 0.7241], ["Ti", 0.0716, 0.6342, 0.3291], ["Hf", 0.4539, 0.3666, 0.7171], ["O", 0.2177, 0.9185, 0.6975], ["O", 0.2899, 0.522, 0.5424], ["O", 0.4458, 0.5528, 0.3482], ["O", 0.4183, 0.2735, 0.6311], ["O", 0.3001, 0.2188, 0.771], ["O", 0.5221, 0.7565, 0.562], ["O", 0.2656, 0.2335, 0.3997], ["O", 0.2088, 0.713, 0.5107], ["Hf", 0.7724, 0.6626, 0.735], ["O", 0.5108, 0.2127, 0.7164], ["Hf", 0.2877, 0.6984, 0.5885], ["Hf", 0.8641, 0.8754, 0.4226], ["O", 0.1811, 0.5987, 0.3798], ["Hf", 0.9385, 0.18, 0.5344], ["O", 0.5413, 0.385, 0.3407], ["Hf", 0.6194, 0.5669, 0.3889], ["Ti", 0.9779, 0.1705, 0.7135], ["O", 0.5394, 0.1709, 0.402], ["O", 0.8894, 0.5108, 0.3184], ["Hf", 0.6403, 0.0513, 0.4139], ["Ti", 0.8719, 0.9506, 0.8037], ["O", 0.6234, 0.5671, 0.8801], ["Hf", 0.9641, 0.4644, 0.6248], ["O", 0.8885, 0.9565, 0.8814], ["Hf", 0.6285, 0.3865, 0.5945], ["O", 0.2842, 0.0362, 0.4501], ["O", 0.7726, 0.4027, 0.6588], ["O", 0.7484, 0.1686, 0.5003], ["O", 0.9458, 0.7207, 0.6861], ["O", 0.8426, 0.4521, 0.8833], ["Hf", 0.176, 0.5415, 0.4634], ["Hf", 0.0554, 0.9075, 0.6448], ["O", 0.3277, 0.4688, 0.8804], ["O", 0.6734, 0.7282, 0.4613], ["Hf", 0.0032, 0.687, 0.521], ["O", 0.13, 0.8157, 0.3384], ["Hf", 0.3, 0.3522, 0.5809], ["O", 0.4021, 0.9082, 0.5985], ["O", 0.6216, 0.4727, 0.7715], ["O", 0.0061, 0.0661, 0.4849], ["O", 0.3855, 0.4364, 0.2391], ["O", 0.2328, 0.0229, 0.5955], ["O", 0.7835, 0.7387, 0.3608], ["O", 0.1386, 0.3097, 0.3266], ["O", 0.1306, 0.351, 0.736], ["O", 0.5327, 0.7874, 0.8933], ["Hf", 0.1895, 0.3187, 0.8183], ["O", 0.8961, 0.6108, 0.7898], ["Hf", 0.2131, 0.0143, 0.3646], ["O", 0.8049, 0.2774, 0.3997], ["O", 0.4304, 0.7227, 0.6683], ["O", 0.9538, 0.3743, 0.5524], ["O", 0.5197, 0.8908, 0.3622], ["O", 0.1305, 0.6108, 0.7637], ["O", 0.371, 0.4678, 0.6626], ["O", 0.0188, 0.1299, 0.7917], ["O", 0.8266, 0.0396, 0.4058], ["Hf", 0.7028, 0.2174, 0.7049], ["O", 0.4773, 0.4651, 0.4558], ["H", 0.567, 0.8052, 0.2558], ["H", 0.5715, 0.1385, 0.2632], ["H", 0.4249, 0.5374, 0.2389], ["H", 0.2465, 0.6919, 0.2403], ["H", 0.2877, 0.4718, 0.917], ["H", 0.0982, 0.0939, 0.8925], ["H", 0.8372, 0.8834, 0.9095], ["H", 0.4913, 0.846, 0.892]]}, "structure_after_r2scan": {"lattice_angstrom": [[11.0, 0.0, 0.0], [-5.5, 9.526, 0.0], [0.0, 0.0, 23.258]], "sites_fractional": [["Mo", 0.1753, 0.6092, 0.0704], ["S", 0.8425, 0.2755, 0.0033], ["S", 0.8428, 0.2769, 0.138], ["Mo", 0.3421, 0.943, 0.0704], ["S", 0.0095, 0.6094, 0.003], ["S", 0.0087, 0.6096, 0.1374], ["Mo", 0.1759, 0.1092, 0.0703], ["S", 0.842, 0.7762, 0.0032], ["S", 0.8427, 0.7755, 0.1374], ["Mo", 0.3426, 0.4424, 0.071], ["S", 0.0093, 0.11, 0.0037], ["S", 0.0097, 0.1095, 0.1379], ["Mo", 0.5095, 0.7765, 0.0709], ["S", 0.1753, 0.4424, 0.0037], ["S", 0.1759, 0.443, 0.1379], ["Mo", 0.5091, 0.2755, 0.0704], ["S", 0.1761, 0.9432, 0.0027], ["S", 0.1753, 0.9424, 0.1376], ["Mo", 0.676, 0.6089, 0.0701], ["S", 0.343, 0.2762, 0.0035], ["S", 0.3423, 0.2746, 0.1373], ["Mo", 0.8426, 0.9429, 0.0707], ["S", 0.5091, 0.6097, 0.0042], ["S", 0.5106, 0.6097, 0.1371], ["Mo", 0.6764, 0.1096, 0.071], ["S", 0.3425, 0.7762, 0.0037], ["S", 0.3414, 0.7762, 0.1375], ["Mo", 0.8426, 0.4425, 0.0701], ["S", 0.5097, 0.1089, 0.0034], ["S", 0.5089, 0.1092, 0.1379], ["Mo", 0.0094, 0.7762, 0.07], ["S", 0.6753, 0.4416, 0.0029], ["S", 0.6758, 0.4423, 0.1375], ["Mo", 0.009, 0.2761, 0.0708], ["S", 0.6762, 0.9433, 0.0039], ["S", 0.6763, 0.9427, 0.1383], ["O", 0.7887, 0.0456, 0.7458], ["Hf", 0.5516, 0.6616, 0.6266], ["Hf", 0.6046, 0.0205, 0.5539], ["O", 0.5479, 0.9706, 0.475], ["Ti", 0.4859, 0.6303, 0.4928], ["Hf", 0.5131, 0.6377, 0.8404], ["O", 0.6344, 0.5414, 0.6661], ["Hf", 0.6806, 0.4453, 0.8498], ["O", 0.7835, 0.0348, 0.5765], ["O", 0.9795, 0.8578, 0.5676], ["Hf", 0.6913, 0.343, 0.3437], ["O", 0.9731, 0.5526, 0.4598], ["O", 0.9546, 0.8717, 0.7719], ["O", 0.097, 0.2419, 0.5915], ["O", 0.1987, 0.6532, 0.2784], ["Hf", 0.3661, 0.6878, 0.3398], ["O", 0.9933, 0.8348, 0.4636], ["Hf", 0.5916, 0.8721, 0.7266], ["O", 0.823, 0.5256, 0.5542], ["Hf", 0.0451, 0.2006, 0.3938], ["Hf", 0.3982, 0.0725, 0.6491], ["O", 0.69, 0.7805, 0.7883], ["Hf", 0.1337, 0.028, 0.5159], ["Hf", 0.4272, 0.2618, 0.453], ["O", 0.4484, 0.7166, 0.2588], ["Hf", 0.7811, 0.3828, 0.4757], ["O", 0.0853, 0.6953, 0.6018], ["O", 0.6961, 0.4614, 0.4182], ["O", 0.8997, 0.275, 0.6696], ["O", 0.287, 0.1352, 0.2998], ["Hf", 0.3227, 0.3335, 0.3103], ["O", 0.5815, 0.3154, 0.5149], ["O", 0.0256, 0.0091, 0.3716], ["O", 0.4339, 0.7418, 0.7773], ["O", 0.7853, 0.3214, 0.778], ["O", 0.0612, 0.3312, 0.4589], ["O", 0.5941, 0.1858, 0.6098], ["O", 0.0178, 0.06, 0.6774], ["Hf", 0.3269, 0.1238, 0.8317], ["O", 0.2929, 0.2396, 0.5201], ["Hf", 0.0933, 0.7882, 0.7632], ["O", 0.1952, 0.1659, 0.8772], ["O", 0.7017, 0.7964, 0.6796], ["O", 0.1714, 0.5574, 0.6502], ["O", 0.3717, 0.65, 0.4424], ["Hf", 0.9575, 0.4652, 0.8159], ["O", 0.2274, 0.9202, 0.8207], ["O", 0.5509, 0.0197, 0.6992], ["O", 0.5268, 0.5207, 0.5639], ["O", 0.6521, 0.157, 0.3081], ["O", 0.3755, 0.4902, 0.7754], ["O", 0.0743, 0.3949, 0.8488], ["O", 0.5154, 0.2528, 0.8595], ["Hf", 0.2802, 0.5789, 0.7243], ["Ti", 0.0572, 0.6335, 0.3314], ["Hf", 0.4536, 0.3781, 0.717], ["O", 0.2189, 0.9262, 0.6987], ["O", 0.2884, 0.5317, 0.543], ["O", 0.4245, 0.5444, 0.3484], ["O", 0.4147, 0.2838, 0.6317], ["O", 0.3001, 0.2275, 0.7696], ["O", 0.5175, 0.767, 0.5596], ["O", 0.2607, 0.2373, 0.3988], ["O", 0.2037, 0.7227, 0.5107], ["Hf", 0.7716, 0.6734, 0.7345], ["O", 0.5131, 0.2265, 0.7165], ["Hf", 0.288, 0.7124, 0.5879], ["Hf", 0.8506, 0.8801, 0.4215], ["O", 0.1619, 0.5908, 0.3812], ["Hf", 0.9409, 0.2014, 0.5365], ["O", 0.5427, 0.3995, 0.3294], ["Hf", 0.6041, 0.5693, 0.3849], ["Ti", 0.9787, 0.1814, 0.7123], ["O", 0.5152, 0.1753, 0.4007], ["O", 0.8763, 0.5089, 0.3171], ["Hf", 0.6266, 0.0559, 0.3996], ["Ti", 0.8708, 0.9602, 0.8029], ["O", 0.6417, 0.5858, 0.88], ["Hf", 0.9683, 0.4837, 0.6249], ["O", 0.8846, 0.9596, 0.8807], ["Hf", 0.6256, 0.3973, 0.5956], ["O", 0.2673, 0.0387, 0.4549], ["O", 0.773, 0.4146, 0.6584], ["O", 0.7602, 0.2092, 0.5148], ["O", 0.9469, 0.727, 0.6878], ["O", 0.8528, 0.4619, 0.8832], ["Hf", 0.1605, 0.5426, 0.4672], ["Hf", 0.0556, 0.9134, 0.6461], ["O", 0.3458, 0.4568, 0.879], ["O", 0.6588, 0.7342, 0.459], ["Hf", 0.0007, 0.6984, 0.5215], ["O", 0.1164, 0.8135, 0.345], ["Hf", 0.2966, 0.3635, 0.5834], ["O", 0.4036, 0.9221, 0.5968], ["O", 0.617, 0.49, 0.7721], ["O", 0.9933, 0.0771, 0.4854], ["O", 0.3554, 0.4311, 0.2372], ["O", 0.229, 0.0322, 0.5964], ["O", 0.7689, 0.7445, 0.3595], ["O", 0.1258, 0.3055, 0.3253], ["O", 0.1306, 0.3609, 0.7351], ["O", 0.5194, 0.775, 0.8937], ["Hf", 0.1911, 0.3249, 0.8182], ["O", 0.8906, 0.6173, 0.7913], ["Hf", 0.2085, 0.0181, 0.3672], ["O", 0.7866, 0.2828, 0.4031], ["O", 0.4327, 0.7357, 0.6671], ["O", 0.997, 0.4162, 0.5528], ["O", 0.4945, 0.8817, 0.3584], ["O", 0.1309, 0.6228, 0.7642], ["O", 0.372, 0.4823, 0.6629], ["O", 0.0169, 0.1406, 0.7911], ["O", 0.8164, 0.0457, 0.4014], ["Hf", 0.7044, 0.2291, 0.7031], ["O", 0.4685, 0.4695, 0.4543], ["H", 0.5479, 0.7755, 0.2528], ["H", 0.5892, 0.0955, 0.2788], ["H", 0.393, 0.5327, 0.2376], ["H", 0.2366, 0.6904, 0.2408], ["H", 0.3333, 0.4417, 0.92], ["H", 0.1023, 0.0934, 0.89], ["H", 0.8396, 0.8808, 0.9068], ["H", 0.4622, 0.8169, 0.8999]]}, "definitions": "The barrier for holes is the channel's valence edge less the insulator's, and that for electrons is the insulator's conduction edge less the channel's. By our own rule, the glass's valence edge passes over one filled level for every 20 anions, which in oxides usually puts it 0.2 to 0.7 eV under the highest, and with nitrogen can put it further. Its conduction edge passes over up to as many empty levels that are spread over fewer than ten atoms.", "run_times": ["r²SCAN and HSE06 on the channel in our DFT code, 2 runs (3 to 12 atoms): 8 to 30 s each on 16 vCPUs (AMD EPYC, Intel Xeon).", "melt, quench and vibrations of the glass with PET-MAD, 6 runs (99 atoms): 1,401 to 1,451 s each on 4 vCPUs (AMD EPYC).", "r²SCAN relaxation of the glass in our DFT code, 6 runs (99 atoms): 182 to 562 s each on 16 vCPUs (AMD EPYC).", "levels of the glass in our DFT code, once with HSE06 and twice with dielectric-dependent PBE0, 6 runs (99 atoms): 435 to 839 s each on 16 vCPUs (AMD EPYC, Intel Xeon).", "melt and quench of the film with PET-MAD, 16 runs (123 atoms): 1,902 to 2,553 s each on 4 vCPUs (AMD EPYC).", "relaxation of the sheet on the film with PET-MAD and D3, 16 runs (159 atoms): 427 to 635 s each on 4 vCPUs (AMD EPYC).", "r²SCAN+rVV10 relaxation of the stack in our DFT code, 16 runs (159 atoms): 98 to 175 s each on 16 vCPUs (AMD EPYC, Intel Xeon)."]}